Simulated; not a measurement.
{"material": "Si₀.₆₈₇₅Ge₀.₃₁₂₅/Si₀.₅Ge₀.₅ on Si₀.₅Ge₀.₅(001)", "family": "junctions of silicon, germanium and tin", "design": {"substrate": "Si0.5Ge0.5", "face": "001", "first": "Si0.6875Ge0.3125", "second": "Si0.5Ge0.5"}, "junction": "Si₀.₆₈₇₅Ge₀.₃₁₂₅/Si₀.₅Ge₀.₅ on Si₀.₅Ge₀.₅(001)", "substrate": "Si0.5Ge0.5", "face": "001", "method": "VASP. Each layer is strained to the substrate's lattice and relaxed in r²SCAN+rVV10. Its band edges are HSE06's, plus the shift that spin–orbit coupling gives the valence edge in r²SCAN. A superlattice of the two, relaxed in r²SCAN, lines them up. An alloy's conduction edge is the centre of its lowest unfolded valley. Its valence edge comes from the centre of its cell's three top levels, split again by the standard three-band formula, with its parents' calculated splitting under this strain and the cell's own strength of spin–orbit coupling.", "check_against_measurements": {"summary": "Against 19 measured junctions on (001), the barrier for holes missed by 0.10 eV on average, which passed narrowly. Most were measured by only one laboratory each, 17 have pure silicon as one side, and only three differ in tin, by up to 10%. The four barriers for electrons all join silicon to alloys with at most 35% germanium, so those in germanium-rich or tin alloys are unchecked, as are junctions of germanium with its tin alloys, the (110) face and the gaps.", "properties": {"barrier for holes": {"bar": "met", "least_change_taken_as_resolved": "0.2 eV"}, "barrier for electrons": {"bar": "missed, with only four measured junctions against the six needed, though those were 0.05 eV off on average", "least_change_taken_as_resolved": "0.2 eV"}}}, "limits": "The atoms are at rest and the interfaces abrupt. Each layer is taken as coherent and uniform, whether or not it could be grown so. This method's gaps are mostly too small, by up to about 0.3 eV in cubic III–V compounds, 0.5 in cubic II–VI ones and 0.9 in ZnO, so it can close a narrow gap that is really open. Against the centre of the top levels in cells of 256 atoms, in r²SCAN without spin–orbit coupling, an alloy's valence edge was mostly within 0.04 eV, but up to 0.12 too low in alloys of very unlike anions, whose highest, partly localised level lay up to 0.18 above it. The small cell also mixes the valleys, so the conduction edge can lie 0.3 eV above the cell's lowest level, and is then uncertain by about 0.1.", "definition": "A barrier is the step in energy that a carrier meets in passing from the first layer into the second, as the mean of the superlattice's two interfaces. For electrons it is the second layer's conduction edge less the first's, and for holes the first layer's valence edge less the second's.", "barriers_eV": {"HSE06": {"electrons": 0.187, "holes": -0.075}, "HSE06 with spin–orbit coupling": {"electrons": 0.187, "holes": -0.111}}, "alignment_as_calculated": "of type II, with electrons in the first layer and holes in the second, whose edges lie 0.78 eV apart, though its smaller barrier is near enough to zero for the method's error to change the type", "first_layer": {"material": "Si0.6875Ge0.3125", "cell": "one special quasirandom structure of 32 atoms", "unstrained_a_by_Vegards_law_A": 5.5, "mean_strain_in_plane_percent": 0.75, "strain_along_growth_axis_percent": -0.79, "mean_tensile_stress_in_plane_GPa": 1.5, "mean_bond_lengths_A": {"Ge–Ge": 2.437, "Si–Ge": 2.401, "Si–Si": 2.365}, "band_gap_eV": {"HSE06": 0.915, "HSE06 with spin–orbit coupling": 0.893}, "HSE06_valleys_above_conduction_edge_eV": {"Δ": [0.17, 0.17, 0.0], "X": [0.25, 0.26, 0.14], "L": [0.72, 0.74, 0.74, 0.73], "Γ": [2.03]}, "splitting_of_top_two_valence_bands_from_its_parents_under_this_strain_eV": 0.075, "small_cells_own_highest_level_above_the_valence_edge_eV": 0.002, "structure_before_relaxing": {"cell_A": [[7.836, 0.0, 0.0], [0.0, 7.836, 0.0], [0.0, 0.0, 10.923]], "symbols": ["Si", "Si", "Ge", "Si", "Ge", "Si", "Si", "Si", "Si", "Si", "Si", "Si", "Si", "Ge", "Si", "Si", "Ge", "Si", "Ge", "Si", "Si", "Si", "Si", "Si", "Si", "Ge", "Ge", "Ge", "Ge", "Ge", "Si", "Si"], "positions_A": [[0.0, 0.0, 0.683], [1.959, 0.0, 2.048], [1.959, 1.959, 3.414], [0.0, 1.959, 4.779], [0.0, 0.0, 6.144], [1.959, 0.0, 7.51], [1.959, 1.959, 8.875], [0.0, 1.959, 10.241], [0.0, 3.918, 0.683], [1.959, 3.918, 2.048], [1.959, 5.877, 3.414], [0.0, 5.877, 4.779], [0.0, 3.918, 6.144], [1.959, 3.918, 7.51], [1.959, 5.877, 8.875], [0.0, 5.877, 10.241], [3.918, 0.0, 0.683], [5.877, 0.0, 2.048], [5.877, 1.959, 3.414], [3.918, 1.959, 4.779], [3.918, 0.0, 6.144], [5.877, 0.0, 7.51], [5.877, 1.959, 8.875], [3.918, 1.959, 10.241], [3.918, 3.918, 0.683], [5.877, 3.918, 2.048], [5.877, 5.877, 3.414], [3.918, 5.877, 4.779], [3.918, 3.918, 6.144], [5.877, 3.918, 7.51], [5.877, 5.877, 8.875], [3.918, 5.877, 10.241]]}, "structure_after_relaxing": {"cell_A": [[7.836, 0.0, 0.0], [0.0, 7.836, 0.0], [0.0, 0.0, 10.913]], "symbols": ["Si", "Si", "Ge", "Si", "Ge", "Si", "Si", "Si", "Si", "Si", "Si", "Si", "Si", "Ge", "Si", "Si", "Ge", "Si", "Ge", "Si", "Si", "Si", "Si", "Si", "Si", "Ge", "Ge", "Ge", "Ge", "Ge", "Si", "Si"], "positions_A": [[0.004, 0.0, 0.672], [1.926, -0.021, 2.037], [1.954, 1.958, 3.399], [0.005, 1.975, 4.795], [0.008, -0.003, 6.162], [1.98, 0.004, 7.54], [1.953, 1.934, 8.893], [0.008, 1.945, 10.236], [0.027, 3.918, 0.64], [1.957, 3.938, 2.014], [1.93, 5.877, 3.378], [0.029, 5.86, 4.774], [0.005, 3.921, 6.114], [1.927, 3.915, 7.533], [1.957, 5.903, 8.886], [0.003, 5.892, 10.23], [3.914, -0.004, 0.679], [5.909, 0.003, 2.017], [5.882, 1.932, 3.423], [3.913, 1.923, 4.789], [3.911, 0.021, 6.182], [5.857, 0.001, 7.535], [5.883, 1.939, 8.897], [3.91, 1.976, 10.217], [3.889, 3.922, 0.645], [5.876, 3.913, 1.993], [5.908, 5.902, 3.399], [3.889, 5.914, 4.767], [3.915, 3.896, 6.132], [5.911, 3.919, 7.527], [5.88, 5.899, 8.891], [3.915, 5.86, 10.211]]}}, "second_layer": {"material": "Si0.5Ge0.5", "cell": "one special quasirandom structure of 32 atoms", "unstrained_a_by_Vegards_law_A": 5.541, "mean_strain_in_plane_percent": 0.0, "strain_along_growth_axis_percent": -0.26, "mean_tensile_stress_in_plane_GPa": 0.2, "mean_bond_lengths_A": {"Ge–Ge": 2.439, "Si–Ge": 2.396, "Si–Si": 2.359}, "band_gap_eV": {"HSE06": 1.027, "HSE06 with spin–orbit coupling": 0.968}, "HSE06_valleys_above_conduction_edge_eV": {"Δ": [0.06, 0.06, 0.0], "X": [0.2, 0.2, 0.13], "L": [0.46, 0.46, 0.46, 0.46], "Γ": [1.49]}, "splitting_of_top_two_valence_bands_from_its_parents_under_this_strain_eV": 0.0, "small_cells_own_highest_level_above_the_valence_edge_eV": 0.003, "structure_before_relaxing": {"cell_A": [[7.836, 0.0, 0.0], [0.0, 7.836, 0.0], [0.0, 0.0, 11.082]], "symbols": ["Ge", "Si", "Ge", "Ge", "Ge", "Ge", "Si", "Ge", "Si", "Si", "Si", "Ge", "Si", "Ge", "Ge", "Ge", "Ge", "Si", "Si", "Si", "Ge", "Ge", "Ge", "Si", "Si", "Si", "Ge", "Si", "Si", "Ge", "Si", "Si"], "positions_A": [[0.0, 0.0, 0.693], [1.959, 0.0, 2.078], [1.959, 1.959, 3.463], [0.0, 1.959, 4.848], [0.0, 0.0, 6.234], [1.959, 0.0, 7.619], [1.959, 1.959, 9.004], [0.0, 1.959, 10.389], [0.0, 3.918, 0.693], [1.959, 3.918, 2.078], [1.959, 5.877, 3.463], [0.0, 5.877, 4.848], [0.0, 3.918, 6.234], [1.959, 3.918, 7.619], [1.959, 5.877, 9.004], [0.0, 5.877, 10.389], [3.918, 0.0, 0.693], [5.877, 0.0, 2.078], [5.877, 1.959, 3.463], [3.918, 1.959, 4.848], [3.918, 0.0, 6.234], [5.877, 0.0, 7.619], [5.877, 1.959, 9.004], [3.918, 1.959, 10.389], [3.918, 3.918, 0.693], [5.877, 3.918, 2.078], [5.877, 5.877, 3.463], [3.918, 5.877, 4.848], [3.918, 3.918, 6.234], [5.877, 3.918, 7.619], [5.877, 5.877, 9.004], [3.918, 5.877, 10.389]]}, "structure_after_relaxing": {"cell_A": [[7.836, 0.0, 0.0], [0.0, 7.836, 0.0], [0.0, 0.0, 11.053]], "symbols": ["Ge", "Si", "Ge", "Ge", "Ge", "Ge", "Si", "Ge", "Si", "Si", "Si", "Ge", "Si", "Ge", "Ge", "Ge", "Ge", "Si", "Si", "Si", "Ge", "Ge", "Ge", "Si", "Si", "Si", "Ge", "Si", "Si", "Ge", "Si", "Si"], "positions_A": [[0.0, -0.0, 0.748], [1.976, -0.028, 2.099], [1.989, 1.974, 3.428], [-0.031, 1.99, 4.814], [-0.0, 0.0, 6.221], [1.977, 0.031, 7.628], [1.989, 1.977, 9.006], [0.031, 1.989, 10.385], [0.0, 3.918, 0.743], [1.973, 3.946, 2.046], [1.99, 5.862, 3.428], [0.031, 5.846, 4.814], [-0.0, 3.918, 6.218], [1.974, 3.888, 7.569], [1.989, 5.86, 9.006], [-0.031, 5.847, 10.385], [3.918, 0.0, 0.689], [5.86, 0.028, 2.099], [5.847, 1.974, 3.428], [3.946, 1.989, 4.813], [3.918, -0.0, 6.162], [5.859, -0.031, 7.628], [5.848, 1.976, 9.006], [3.89, 1.989, 10.383], [3.918, 3.918, 0.689], [5.863, 3.89, 2.046], [5.847, 5.862, 3.428], [3.89, 5.847, 4.813], [3.918, 3.918, 6.164], [5.862, 3.948, 7.569], [5.847, 5.859, 9.006], [3.946, 5.847, 10.383]]}}, "superlattice_before_relaxing": {"cell_A": [[7.836, 0.0, 0.0], [0.0, 7.836, 0.0], [0.0, 0.0, 32.948]], "symbols": ["Si", "Si", "Ge", "Si", "Ge", "Si", "Si", "Si", "Si", "Si", "Si", "Si", "Si", "Ge", "Si", "Si", "Ge", "Si", "Ge", "Si", "Si", "Si", "Si", "Si", "Si", "Ge", "Ge", "Ge", "Ge", "Ge", "Si", "Si", "Si", "Si", "Ge", "Si", "Si", "Si", "Si", "Si", "Ge", "Si", "Ge", "Si", "Si", "Ge", "Ge", "Ge", "Ge", "Si", "Ge", "Ge", "Ge", "Ge", "Si", "Ge", "Si", "Si", "Si", "Ge", "Si", "Ge", "Ge", "Ge", "Ge", "Si", "Si", "Si", "Ge", "Ge", "Ge", "Si", "Si", "Si", "Ge", "Si", "Si", "Ge", "Si", "Si", "Ge", "Si", "Ge", "Ge", "Si", "Si", "Si", "Ge", "Ge", "Si", "Si", "Si", "Si", "Si", "Ge", "Si"], "positions_A": [[0.004, 0.0, 0.672], [1.926, 7.815, 2.037], [1.954, 1.958, 3.399], [0.005, 1.975, 4.795], [0.008, 7.833, 6.162], [1.98, 0.004, 7.54], [1.953, 1.934, 8.893], [0.008, 1.945, 10.236], [0.027, 3.918, 0.64], [1.957, 3.938, 2.014], [1.93, 5.877, 3.378], [0.029, 5.86, 4.774], [0.005, 3.921, 6.114], [1.927, 3.915, 7.533], [1.957, 5.903, 8.886], [0.003, 5.892, 10.23], [3.914, 7.832, 0.679], [5.909, 0.003, 2.017], [5.882, 1.932, 3.423], [3.913, 1.923, 4.789], [3.911, 0.021, 6.182], [5.857, 0.001, 7.535], [5.883, 1.939, 8.897], [3.91, 1.976, 10.217], [3.889, 3.922, 0.645], [5.876, 3.913, 1.993], [5.908, 5.902, 3.399], [3.889, 5.914, 4.767], [3.915, 3.896, 6.132], [5.911, 3.919, 7.527], [5.88, 5.899, 8.891], [3.915, 5.86, 10.211], [0.004, 0.0, 11.585], [1.926, 7.815, 12.949], [1.954, 1.958, 14.312], [0.005, 1.975, 15.708], [0.027, 3.918, 11.553], [1.957, 3.938, 12.927], [1.93, 5.877, 14.291], [0.029, 5.86, 15.687], [3.914, 7.832, 11.592], [5.909, 0.003, 12.93], [5.882, 1.932, 14.336], [3.913, 1.923, 15.702], [3.889, 3.922, 11.558], [5.876, 3.913, 12.906], [5.908, 5.902, 14.312], [3.889, 5.914, 15.68], [0.0, 7.836, 17.117], [1.976, 7.808, 18.468], [1.989, 1.974, 19.797], [7.806, 1.99, 21.184], [7.836, 0.0, 22.59], [1.977, 0.031, 23.997], [1.989, 1.977, 25.375], [0.031, 1.989, 26.754], [0.0, 3.918, 17.112], [1.973, 3.946, 18.415], [1.99, 5.862, 19.797], [0.031, 5.846, 21.184], [0.0, 3.918, 22.587], [1.974, 3.888, 23.938], [1.989, 5.86, 25.376], [7.805, 5.847, 26.754], [3.918, 0.0, 17.058], [5.86, 0.028, 18.468], [5.847, 1.974, 19.797], [3.946, 1.989, 21.183], [3.918, 0.0, 22.531], [5.859, 7.806, 23.997], [5.848, 1.976, 25.376], [3.89, 1.989, 26.752], [3.918, 3.918, 17.059], [5.863, 3.89, 18.415], [5.847, 5.862, 19.797], [3.89, 5.847, 21.183], [3.918, 3.918, 22.533], [5.862, 3.948, 23.938], [5.847, 5.859, 25.375], [3.946, 5.847, 26.752], [0.0, 7.836, 28.17], [1.976, 7.808, 29.521], [1.989, 1.974, 30.85], [7.806, 1.99, 32.236], [0.0, 3.918, 28.165], [1.973, 3.946, 29.468], [1.99, 5.862, 30.85], [0.031, 5.846, 32.236], [3.918, 0.0, 28.111], [5.86, 0.028, 29.521], [5.847, 1.974, 30.85], [3.946, 1.989, 32.235], [3.918, 3.918, 28.111], [5.863, 3.89, 29.468], [5.847, 5.862, 30.85], [3.89, 5.847, 32.235]]}, "superlattice_after_relaxing": {"cell_A": [[7.836, 0.0, 0.0], [0.0, 7.836, 0.0], [0.0, 0.0, 32.948]], "symbols": ["Si", "Si", "Ge", "Si", "Ge", "Si", "Si", "Si", "Si", "Si", "Si", "Si", "Si", "Ge", "Si", "Si", "Ge", "Si", "Ge", "Si", "Si", "Si", "Si", "Si", "Si", "Ge", "Ge", "Ge", "Ge", "Ge", "Si", "Si", "Si", "Si", "Ge", "Si", "Si", "Si", "Si", "Si", "Ge", "Si", "Ge", "Si", "Si", "Ge", "Ge", "Ge", "Ge", "Si", "Ge", "Ge", "Ge", "Ge", "Si", "Ge", "Si", "Si", "Si", "Ge", "Si", "Ge", "Ge", "Ge", "Ge", "Si", "Si", "Si", "Ge", "Ge", "Ge", "Si", "Si", "Si", "Ge", "Si", "Si", "Ge", "Si", "Si", "Ge", "Si", "Ge", "Ge", "Si", "Si", "Si", "Ge", "Ge", "Si", "Si", "Si", "Si", "Si", "Ge", "Si"], "positions_A": [[0.005, 0.002, 0.672], [1.93, 7.82, 2.029], [1.959, 1.954, 3.407], [0.002, 1.973, 4.793], [0.008, 7.833, 6.164], [1.98, 0.005, 7.543], [1.952, 1.932, 8.898], [0.008, 1.94, 10.24], [0.029, 3.916, 0.677], [1.965, 3.932, 2.025], [1.933, 5.881, 3.375], [0.03, 5.862, 4.772], [0.004, 3.921, 6.113], [1.925, 3.914, 7.538], [1.956, 5.905, 8.891], [0.003, 5.898, 10.235], [3.911, 7.831, 0.654], [5.905, -0.002, 2.005], [5.877, 1.928, 3.418], [3.916, 1.919, 4.796], [3.911, 0.022, 6.19], [5.858, 0.001, 7.539], [5.884, 1.936, 8.902], [3.91, 1.974, 10.223], [3.884, 3.922, 0.639], [5.867, 3.918, 1.999], [5.904, 5.906, 3.403], [3.886, 5.919, 4.774], [3.915, 3.896, 6.137], [5.912, 3.92, 7.533], [5.88, 5.902, 8.896], [3.915, 5.862, 10.216], [0.004, 0.001, 11.603], [1.929, 7.815, 12.969], [1.951, 1.974, 14.315], [0.012, 1.985, 15.723], [0.028, 3.919, 11.542], [1.949, 3.941, 12.918], [1.927, 5.864, 14.3], [0.027, 5.85, 15.701], [3.914, 7.832, 11.604], [5.906, 0.006, 12.95], [5.885, 1.947, 14.349], [3.907, 1.981, 15.703], [3.889, 3.922, 11.56], [5.885, 3.912, 12.897], [5.912, 5.889, 14.316], [3.892, 5.855, 15.68], [0.013, 7.832, 17.078], [1.963, 7.818, 18.473], [1.979, 1.976, 19.803], [7.799, 1.992, 21.186], [7.835, -0.002, 22.587], [1.98, 0.031, 23.993], [1.992, 1.977, 25.374], [0.031, 1.99, 26.752], [0.006, 3.921, 17.068], [1.966, 3.935, 18.406], [1.986, 5.859, 19.782], [0.033, 5.844, 21.178], [-0.001, 3.919, 22.586], [1.977, 3.887, 23.933], [1.991, 5.86, 25.375], [7.803, 5.846, 26.754], [3.907, 0.023, 17.083], [5.875, 0.02, 18.451], [5.858, 1.974, 19.775], [3.952, 1.99, 21.164], [3.92, -0.0, 22.518], [5.857, 7.803, 23.994], [5.846, 1.976, 25.372], [3.891, 1.991, 26.754], [3.914, 3.897, 17.063], [5.873, 3.896, 18.395], [5.853, 5.861, 19.786], [3.89, 5.846, 21.166], [3.92, 3.917, 22.521], [5.86, 3.95, 23.934], [5.844, 5.858, 25.374], [3.948, 5.845, 26.755], [-0.004, 7.837, 28.169], [1.977, 7.805, 29.509], [1.989, 1.965, 30.836], [7.823, 1.964, 32.242], [-0.002, 3.917, 28.167], [1.971, 3.948, 29.472], [1.986, 5.869, 30.85], [0.029, 5.872, 32.244], [3.922, 0.0, 28.109], [5.858, 0.031, 29.527], [5.846, 1.972, 30.869], [3.928, 1.984, 32.24], [3.919, 3.918, 28.119], [5.865, 3.886, 29.478], [5.848, 5.864, 30.851], [3.89, 5.851, 32.231]]}, "run_times": ["r²SCAN+rVV10 relaxation of a strained layer in VASP, 2 runs (32 atoms): 937 to 1,097 s each on 16 vCPUs (AMD EPYC).", "r²SCAN and HSE06 levels of a strained layer in VASP, 2 runs (32 atoms): 923 to 1,644 s each on 16 vCPUs (AMD EPYC).", "r²SCAN levels of a strained layer, without and with spin–orbit coupling, in VASP, 2 runs (32 atoms): 534 to 814 s each on 16 vCPUs (AMD EPYC).", "r²SCAN relaxation of the superlattice in VASP (96 atoms): 746 s on 60 vCPUs (Intel Xeon)."]}